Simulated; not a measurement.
{"material": "amorphous SiO₂/largely crystalline HfO₂ with an oxide layer of 75% Th and 25% Sr", "family": "dipole layers between amorphous silica and largely crystalline hafnia", "design": {"dopant": "Sr", "codopant": "Th", "share": 75}, "added_cations_1e14_per_cm2": {"Sr": 1.81, "Th": 5.44}, "method": "Learned potentials made this structure. NEP89 quenched the two films, and PET-MAD relaxed them, and then, with every mass set to 25 u, melted the middle of the stack at 5000 K, held it at 3200 K for 4.5 ps, cooled it to 1400 K in 9 ps and then to 100 K, and relaxed it. r²SCAN at 500 eV (PAW, Γ point, dipole correction) then relaxed it for up to 12 steps, towards 0.12 eV/Å. Atoms tagged 0 stayed where the potentials put them, and those tagged 2 moved as one body. The undoped stacks' and crystalline oxides' values were calculated beforehand in the DFT code, with the same PAW files. A threshold shift is the vacuum step of a blank, which is the same stack with a layer of HfO₂, less this stack's.", "check_against_measurements": "This method missed its check: for six elements, differences between mean shifts were 0.32 V off, where 0.25 was allowed and predicting no change gives 0.44. That supports a large change's direction, and not its size. The other quantities are unchecked. Measured with Sr alone, in other stacks: the most negative of five caps of unknown dose (Kirsch et al., Applied Physics Letters, 2008), whose shifts were 0.25 to 0.6 V in size (Sivasubramani et al., VLSI Symposium 2007). No measured shift was compared for Th.", "limits": "There is no silicon channel, gate metal or fixed charge, and the layer was put at the interface by hand. The potentials have no explicit long-range electrostatics. PET-MAD's energies favour large dipoles more than r²SCAN's do, so it probably exaggerates differences between layers. The slab's free faces can set its gap. The melt's height is fixed by an assumed volume for each oxide, which the added thickness mostly repeats.", "note": "This is one small glass. Its step scatters from glass to glass by 0.6 to 1.2 V, depending on the layer, so only the mean of many is a prediction. A state's shares are as the DFT code divides it among the atoms, and another division would give other shares.", "zero_of_the_shifts": "The blank only adds HfO₂ to HfO₂, which should shift nothing, yet its vacuum step lies 0.26 ± 0.05 V from that of the stack with no layer, for an unknown cause. So the zero of these shifts is unsure by about that much, and those from the blank were mostly more negative than the measured ones.", "threshold_shift_of_all_cells_V": {"mean": -0.555, "standard_error": 0.072, "cells": 128, "mean_from_the_stack_with_no_layer": -0.291}, "r2SCAN": {"vacuum_step_hafnia_less_silica_eV": -1.983, "slab_gap_eV": 3.814, "highest_filled_state_shares": {"Si": 0.03, "O": 0.94, "Hf": 0.0, "Th": 0.03, "Sr": 0.0}, "lowest_empty_state_shares": {"Si": 0.0, "O": 0.42, "Hf": 0.56, "Th": 0.01, "Sr": 0.0}, "threshold_shift_V": 0.382, "largest_force_left_eV_per_angstrom": 0.075, "dopants": {"Sr": {"effective_coordination_number": 6.97, "oxygen_bond_angstrom": 2.62, "share_of_its_oxygens_on_Si": 0.62, "share_of_its_oxygens_on_Hf": 0.62}, "Th": {"effective_coordination_number": 6.21, "oxygen_bond_angstrom": 2.378, "share_of_its_oxygens_on_Si": 0.36, "share_of_its_oxygens_on_Hf": 0.61}}, "Si_O_Si_bridges": 41, "oxygens_on_one_Si": 15, "O_O_bonds": 0}, "structure_from_the_learned_potentials": {"cell_angstrom": [10.5, 10.5, 29.0], "elements": "Si Si Si Si O Si O O O O O O O O Si O Si O O O O Si Si O Si O Si Si O Si O Si O O Si O O Si Si O Si O O O Si O Si O O O O O O O O Si O O O Si O O O O O O Si O O O Si O O O O Hf Hf Hf O O Hf O Hf O Hf O O Hf O O Hf Hf O O Hf Hf O O Hf Hf O O O O Hf O O Hf O Hf O O Hf O O O O O O O Hf O O O O Hf Hf O O O O O Hf Hf O O O O O O O O Hf Hf Th O Th O Sr Th O O O O Th Th Sr O O O O O Th O O O", "tags": "1011010101001010100110011001000000101001000111001101111100101101010111101222222221111221111221211111112211122121212122121112112122111222121222221111111111111111111111", "positions_angstrom": [[5.059, 1.109, 10.979], [0.029, 0.477, 6.126], [4.153, 1.051, 13.938], [2.421, 2.154, 9.893], [0.359, 4.674, 5.486], [8.654, 3.432, 11.464], [9.82, 3.483, 7.508], [9.133, 2.098, 12.187], [0.684, 6.24, 7.696], [6.743, 0.623, 11.443], [0.181, 1.954, 5.474], [3.672, 9.9, 7.778], [0.198, 7.304, 10.052], [10.15, 7.222, 5.497], [4.7, 3.734, 9.416], [7.643, 7.976, 5.575], [10.385, 6.051, 9.046], [6.54, 6.491, 7.373], [8.519, 3.264, 5.206], [4.98, 10.164, 10.131], [0.855, 9.006, 11.905], [5.299, 6.483, 8.385], [2.772, 0.63, 7.176], [5.884, 3.24, 17.213], [7.869, 9.959, 11.268], [7.267, 3.893, 7.428], [9.726, 9.904, 8.646], [7.431, 2.797, 17.284], [4.418, 3.445, 7.877], [9.18, 8.419, 6.002], [9.658, 9.838, 5.326], [4.358, 3.107, 6.306], [4.987, 6.878, 5.294], [2.139, 1.494, 8.404], [0.845, 4.202, 11.098], [1.559, 10.446, 6.334], [2.019, 4.853, 11.933], [0.732, 6.16, 6.066], [6.57, 6.749, 5.785], [5.118, 7.931, 9.051], [3.713, 6.039, 5.957], [9.44, 8.628, 7.621], [3.912, 6.239, 7.561], [5.048, 5.31, 12.951], [4.077, 9.175, 9.227], [10.016, 7.429, 15.924], [8.556, 4.02, 8.383], [9.779, 0.637, 7.57], [4.872, 1.629, 12.575], [1.08, 2.547, 10.835], [2.232, 6.563, 5.564], [8.985, 10.141, 12.49], [5.37, 5.234, 9.487], [7.346, 8.496, 11.783], [8.401, 3.309, 9.844], [1.178, 8.618, 10.376], [7.074, 5.351, 5.135], [8.817, 5.601, 8.706], [7.28, 3.893, 12.257], [9.993, 3.36, 5.897], [0.672, 4.772, 9.621], [3.264, 1.152, 10.796], [3.708, 4.437, 5.609], [0.633, 9.809, 9.401], [3.584, 1.677, 6.218], [9.873, 4.493, 11.764], [7.146, 3.866, 5.803], [3.159, 3.608, 9.918], [2.746, 8.526, 9.954], [8.564, 9.998, 9.78], [6.591, 4.958, 13.294], [5.812, 2.971, 5.573], [0.566, 0.297, 20.246], [0.632, 6.476, 23.812], [7.635, 6.476, 23.805], [4.135, 10.357, 22.335], [5.884, 2.522, 23.435], [7.634, 10.359, 22.336], [5.884, 3.992, 22.043], [9.387, 6.521, 21.85], [9.384, 2.521, 23.442], [9.47, 9.409, 18.348], [2.375, 7.882, 20.03], [7.506, 1.763, 18.536], [1.012, 5.994, 15.685], [5.886, 6.52, 21.85], [9.385, 3.992, 22.051], [4.666, 4.098, 15.726], [10.489, 1.143, 17.407], [3.794, 7.775, 12.973], [5.911, 9.381, 19.57], [7.635, 5.107, 22.332], [7.63, 3.669, 23.863], [0.322, 2.219, 14.632], [0.635, 5.109, 22.338], [9.174, 8.07, 19.782], [5.538, 9.255, 17.707], [2.345, 6.597, 18.622], [3.034, 5.995, 13.159], [10.164, 2.957, 16.264], [5.188, 10.337, 14.343], [6.272, 6.312, 17.803], [2.381, 1.273, 21.853], [2.383, 9.245, 22.051], [9.326, 0.923, 19.244], [8.415, 4.115, 17.586], [9.774, 4.888, 15.435], [0.632, 10.359, 22.338], [5.886, 1.269, 21.852], [5.924, 6.151, 19.73], [2.381, 6.523, 21.854], [1.06, 4.302, 17.241], [4.134, 5.108, 22.334], [3.854, 4.942, 17.383], [4.136, 6.474, 23.808], [0.526, 8.06, 20.421], [9.384, 9.244, 22.046], [4.135, 3.667, 23.861], [4.262, 0.094, 20.214], [5.885, 9.241, 22.046], [2.395, 0.781, 19.679], [7.727, 10.277, 20.201], [9.905, 2.774, 19.382], [0.634, 1.227, 23.813], [7.15, 7.794, 19.966], [9.392, 4.647, 19.416], [2.384, 2.521, 23.438], [7.504, 4.892, 20.214], [7.633, 8.918, 23.863], [0.631, 8.919, 23.864], [0.773, 4.974, 20.152], [2.33, 9.498, 18.635], [2.392, 4.543, 18.784], [2.383, 7.772, 23.439], [4.135, 8.916, 23.862], [0.635, 3.669, 23.865], [4.536, 7.781, 19.718], [7.635, 1.226, 23.812], [2.921, 2.545, 19.032], [4.134, 1.225, 23.807], [2.384, 3.994, 22.049], [9.384, 1.272, 21.856], [5.885, 7.77, 23.435], [9.383, 7.77, 23.436], [0.588, 0.856, 12.878], [2.951, 5.147, 14.972], [9.596, 8.029, 13.417], [1.059, 6.619, 13.798], [5.447, 2.642, 19.757], [5.831, 8.241, 13.564], [7.826, 8.335, 14.846], [4.294, 2.328, 14.981], [0.08, 9.755, 14.562], [4.272, 4.956, 20.156], [7.895, 6.277, 16.078], [0.56, 9.418, 16.69], [7.253, 1.597, 13.741], [9.259, 6.524, 18.559], [7.571, 6.23, 13.523], [8.21, 2.212, 15.984], [2.621, 0.634, 13.756], [5.474, 2.489, 10.117], [4.213, 7.471, 17.123], [5.46, 6.838, 15.396], [6.539, 4.293, 14.818], [2.112, 7.739, 16.232]]}, "structure_after_r2SCAN": {"cell_angstrom": [10.5, 10.5, 29.0], "elements": "Si Si Si Si O Si O O O O O O O O Si O Si O O O O Si Si O Si O Si Si O Si O Si O O Si O O Si Si O Si O O O Si O Si O O O O O O O O Si O O O Si O O O O O O Si O O O Si O O O O Hf Hf Hf O O Hf O Hf O Hf O O Hf O O Hf Hf O O Hf Hf O O Hf Hf O O O O Hf O O Hf O Hf O O Hf O O O O O O O Hf O O O O Hf Hf O O O O O Hf Hf O O O O O O O O Hf Hf Th O Th O Sr Th O O O O Th Th Sr O O O O O Th O O O", "tags": "1011010101001010100110011001000000101001000111001101111100101101010111101222222221111221111221211111112211122121212122121112112122111222121222221111111111111111111111", "positions_angstrom": [[4.988, 1.083, 10.983], [0.029, 0.477, 6.126], [4.128, 0.9, 13.926], [2.388, 2.161, 9.879], [0.359, 4.674, 5.486], [8.614, 3.34, 11.426], [9.82, 3.483, 7.508], [9.128, 2.023, 12.15], [0.684, 6.24, 7.696], [6.688, 0.527, 11.408], [0.181, 1.954, 5.474], [3.672, 9.9, 7.778], [0.147, 7.311, 10.047], [10.15, 7.222, 5.497], [4.679, 3.727, 9.418], [7.643, 7.976, 5.575], [10.375, 6.046, 9.036], [6.54, 6.491, 7.373], [8.519, 3.264, 5.206], [4.861, 10.131, 10.173], [0.928, 8.955, 11.867], [5.299, 6.483, 8.385], [2.772, 0.63, 7.176], [5.866, 3.093, 17.065], [7.834, 9.9, 11.162], [7.267, 3.893, 7.428], [9.726, 9.904, 8.646], [7.422, 2.688, 17.126], [4.418, 3.445, 7.877], [9.18, 8.419, 6.002], [9.658, 9.838, 5.326], [4.358, 3.107, 6.306], [4.987, 6.878, 5.294], [2.139, 1.494, 8.404], [0.767, 4.13, 11.081], [1.559, 10.446, 6.334], [1.963, 4.63, 11.982], [0.732, 6.16, 6.066], [6.57, 6.749, 5.785], [5.131, 7.938, 9.04], [3.713, 6.039, 5.957], [9.44, 8.628, 7.621], [3.912, 6.239, 7.561], [4.96, 5.12, 12.837], [4.05, 9.142, 9.201], [9.99, 7.34, 15.778], [8.556, 4.02, 8.383], [9.779, 0.637, 7.57], [4.842, 1.549, 12.588], [0.988, 2.5, 10.736], [2.232, 6.563, 5.564], [8.999, 10.057, 12.322], [5.361, 5.229, 9.488], [7.367, 8.396, 11.591], [8.386, 3.258, 9.807], [1.181, 8.583, 10.331], [7.074, 5.351, 5.135], [8.817, 5.601, 8.706], [7.208, 3.734, 12.183], [9.993, 3.36, 5.897], [0.679, 4.801, 9.644], [3.189, 1.173, 10.839], [3.708, 4.437, 5.609], [0.617, 9.817, 9.428], [3.584, 1.677, 6.218], [9.797, 4.44, 11.73], [7.146, 3.866, 5.803], [3.129, 3.61, 9.899], [2.717, 8.435, 9.857], [8.5, 10.029, 9.682], [6.509, 4.82, 13.181], [5.812, 2.971, 5.573], [0.523, 0.147, 20.044], [0.583, 6.318, 23.589], [7.586, 6.318, 23.582], [4.086, 10.199, 22.111], [5.835, 2.364, 23.212], [7.585, 10.201, 22.113], [5.835, 3.834, 21.819], [9.338, 6.362, 21.626], [9.334, 2.363, 23.218], [9.431, 9.295, 18.136], [2.306, 7.725, 19.799], [7.488, 1.649, 18.376], [0.965, 5.908, 15.532], [5.836, 6.362, 21.626], [9.336, 3.834, 21.828], [4.62, 3.952, 15.619], [10.54, 1.024, 17.26], [3.776, 7.645, 12.754], [5.864, 9.234, 19.367], [7.586, 4.949, 22.109], [7.581, 3.511, 23.639], [0.4, 2.158, 14.519], [0.586, 4.951, 22.114], [9.116, 7.977, 19.577], [5.526, 9.128, 17.514], [2.25, 6.477, 18.365], [3.009, 5.888, 13.057], [10.18, 2.856, 16.121], [5.186, 10.199, 14.279], [6.235, 6.185, 17.584], [2.332, 1.114, 21.629], [2.334, 9.087, 21.828], [9.3, 0.8, 19.037], [8.361, 4.025, 17.421], [9.732, 4.79, 15.301], [0.583, 10.201, 22.115], [5.837, 1.111, 21.629], [5.878, 6.006, 19.495], [2.332, 6.365, 21.631], [1.051, 4.188, 17.066], [4.085, 4.95, 22.11], [3.86, 4.808, 17.278], [4.087, 6.316, 23.584], [0.47, 7.919, 20.234], [9.334, 9.086, 21.823], [4.086, 3.509, 23.637], [4.199, -0.056, 19.993], [5.836, 9.083, 21.822], [2.337, 0.638, 19.444], [7.702, 10.106, 19.987], [9.874, 2.663, 19.14], [0.585, 1.068, 23.59], [7.098, 7.635, 19.759], [9.347, 4.536, 19.223], [2.335, 2.363, 23.215], [7.445, 4.743, 20.003], [7.584, 8.76, 23.639], [0.582, 8.761, 23.64], [0.732, 4.846, 19.961], [2.286, 9.349, 18.414], [2.369, 4.415, 18.614], [2.334, 7.613, 23.216], [4.086, 8.758, 23.638], [0.585, 3.511, 23.642], [4.48, 7.627, 19.479], [7.585, 1.068, 23.588], [2.876, 2.404, 18.821], [4.084, 1.067, 23.584], [2.335, 3.836, 21.826], [9.335, 1.114, 21.632], [5.836, 7.612, 23.212], [9.334, 7.612, 23.212], [0.616, 0.767, 12.764], [2.949, 5.119, 14.909], [9.594, 7.949, 13.2], [1.025, 6.518, 13.654], [5.387, 2.499, 19.528], [5.818, 8.152, 13.346], [7.829, 8.227, 14.608], [4.204, 2.158, 14.993], [0.03, 9.673, 14.371], [4.206, 4.812, 19.964], [7.882, 6.211, 15.906], [0.552, 9.327, 16.482], [7.243, 1.453, 13.676], [9.224, 6.418, 18.376], [7.473, 6.105, 13.342], [8.227, 2.087, 15.85], [2.611, 0.45, 13.74], [5.419, 2.454, 10.122], [4.161, 7.363, 16.892], [5.444, 6.832, 15.194], [6.472, 4.185, 14.716], [2.103, 7.678, 16.005]]}, "run_times": ["melt and quench of 2 cells with the learned potential PET-MAD, 64 runs (166 atoms): 2,112 to 5,669 s each on 4 vCPUs (AMD EPYC, Intel Xeon).", "r²SCAN relaxation, 128 runs (166 atoms): 172 to 1,540 s each on 16 vCPUs (AMD EPYC, Intel Xeon).", "HSE06 single point, 4 runs (166 atoms): 456 to 964 s each on 16 vCPUs (AMD EPYC, Intel Xeon)."]}